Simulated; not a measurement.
{"formula": "LuGaO3", "space_group": "P6_3cm", "property": "lattice thermal conductivity", "of": {"temperature_K": 300}, "method": {"name": "the phonons' Boltzmann equation with three-phonon, four-phonon and isotope scattering, and wave-like tunnelling between branches, on forces from r²SCAN", "program": "The DFT code, phono3py 4.13 and FourPhonon 1.3, with our own scripts for the force constants", "known_error": "In our test of r²SCAN near 300 K on 44 crystals that are bonded in three dimensions, it lay typically 13% above single crystals' measured values and 50% above polycrystals', and one in ten was off by a factor of 2."}, "notes": ["The crystal is taken as perfectly ordered, and any mixing of its elements on one kind of site, as in a solid solution, would usually lower the conductivity, and greatly if their masses differ widely.", "The conductivity is a mean over directions, for the perfect lattice as it is at 0 K, whether or not that survives to this temperature.", "The force constants were fitted to the forces in 48 randomly displaced supercells, with Born charges found by perturbation theory with r²SCAN.", "The strongest bonds set the cubic forces' share, which says little of a loosely held atom.", "The carriers' medians are weighted by the heat that each mode carries, and that of the free path needn't be the product of the other two. These medians follow whichever modes still carry the heat, so more scattering can raise them.", "Branches are counted from the lowest at each wavevector.", "The phonons' mesh has 147 wavevectors, and a listed mode's share of the heat is that of all its equivalent wavevectors together. The modes nearest Γ also stand for the longer waves that the mesh misses, so their shares, and those of the lowest frequencies, depend on the mesh.", "Tunnelling between branches is in the conductivity, and is left out of the shares of the heat and of the medians.", "The grains' walls are taken to scatter every phonon. The values by axis within one grain have the bulk crystal's tunnelling.", "An element's sites are numbered in the order in which the structure lists them.", "Wavevectors q are in the reciprocal axes of the conventional cell.", "The remaining notes are on the crystal's structure and ground state.", "The gap in r²SCAN is typically 20 to 30% too narrow, by our tests."], "values": {"conductivity_W_per_m_K": 15, "conductivity_by_axis_W_per_m_K": {"a": 14, "b": 14, "c": 17}, "isotopically_pure_conductivity_W_per_m_K": 15, "conductivity_in_100_nm_grains_W_per_m_K": 6.7, "conductivity_by_axis_within_one_100_nm_grain_W_per_m_K": {"a": 6.8, "b": 6.8, "c": 6.5}, "frequency_below_which_heat_is_carried_in_100_nm_grains_cm-1": {"50%": 81, "90%": 179}, "percent_of_heat_by_the_lowest_three_branches_in_100_nm_grains": 50, "lattice_thermal_diffusivity_mm2_per_s": 5.6, "isochoric_heat_capacity_MJ_per_m3_K": 2.73, "heat_carriers": {"median_free_path_nm": 140, "median_speed_km_per_s": 3.1, "median_lifetime_ps": 36, "percent_of_heat_capacity_that_carries_half_the_heat": 0.47}, "frequency_below_which_heat_is_carried_cm-1": {"50%": 53, "90%": 130}, "percent_of_heat_by_frequency_cm-1": {"0 to 40": 31, "40 to 60": 24, "60 to 80": 15, "80 to 100": 14, "100 to 120": 4, "120 to 140": 3, "140 to 160": 2, "160 to 180": 2, "over 180": 4}, "percent_of_heat_by_branch": {"1": 26, "2": 31, "3": 14, "4": 5, "5": 8, "6": 0, "7 to 90": 16}, "modes_that_carry_the_most_heat": [{"branch": 2, "at": "q = (1/7, 0, 0)", "equivalent_wavevectors": 6, "frequency_cm-1": 34, "speed_km_per_s": 3.5, "lifetime_ps": 140, "percent_of_heat": 9.4}, {"branch": 2, "at": "q = (1/7, 0, 1/3)", "equivalent_wavevectors": 12, "frequency_cm-1": 44, "speed_km_per_s": 3.2, "lifetime_ps": 80, "percent_of_heat": 8.6}, {"branch": 3, "at": "q = (1/7, 0, 0)", "equivalent_wavevectors": 6, "frequency_cm-1": 51, "speed_km_per_s": 5.3, "lifetime_ps": 47, "percent_of_heat": 7.5}, {"branch": 5, "at": "q = (1/7, 0, 1/3)", "equivalent_wavevectors": 12, "frequency_cm-1": 82, "speed_km_per_s": 5.4, "lifetime_ps": 24, "percent_of_heat": 7.3}, {"branch": 1, "at": "q = (1/7, 0, 0)", "equivalent_wavevectors": 6, "frequency_cm-1": 27, "speed_km_per_s": 2.9, "lifetime_ps": 150, "percent_of_heat": 7.2}, {"branch": 1, "at": "q = (0, 0, 1/3)", "equivalent_wavevectors": 2, "frequency_cm-1": 35, "speed_km_per_s": 3.4, "lifetime_ps": 180, "percent_of_heat": 5.1}, {"branch": 2, "at": "q = (0, 0, 1/3)", "equivalent_wavevectors": 2, "frequency_cm-1": 35, "speed_km_per_s": 3.4, "lifetime_ps": 180, "percent_of_heat": 5.1}, {"branch": 1, "at": "q = (1/7, 0, 1/3)", "equivalent_wavevectors": 12, "frequency_cm-1": 40, "speed_km_per_s": 3.0, "lifetime_ps": 48, "percent_of_heat": 4.6}], "heat_capacity_weighted_anharmonic_linewidth_percent_of_frequency": 1.9, "cubic_forces_at_classical_thermal_displacements_percent_of_harmonic": 15, "four_phonon_percent_of_heat_carrying_phonons_scattering": 3, "tunnelling_percent_of_conductivity": 4}, "structure": {"cell": {"a": 5.933, "c": 11.615}, "sites": [["Lu", "2a", 0, 0, 0], ["Lu", "4b", "1/3", "2/3", 0.0426], ["Ga", "6c", 0.3342, 0, 0.2751], ["O", "2a", 0, 0, 0.2988], ["O", "4b", "1/3", "2/3", 0.2552], ["O", "6c", 0.3048, 0, 0.112], ["O", "6c", 0.3615, 0, 0.4369]], "relaxed_in": "r²SCAN", "starting_structure": "a calculated one from the Materials Project"}, "ground_state": {"method": "r²SCAN", "program": "dft", "energy_above_hull_meV_per_atom": 12, "magnetic_order": "none"}, "notes_on_the_results": {"notes": ["The conductivity would be 3% higher without four-phonon scattering, and unchanged in the relaxation-time approximation.", "Our own correction for the longest sound waves, which phono3py's mesh samples poorly, gives 23% of the conductivity.", "Tunnelling isn't calculated again for the mean values without four-phonon scattering, with one isotope of each element and in grains, but is held at 0.61 W/(m K).", "By the fitted force constants, the lowest optical mode at Γ is 76 cm⁻¹, moving the atoms mostly perpendicular to c, with 91% of its kinetic energy on Lu (62% on Lu2 and 30% on Lu1); and the lowest mode of the waves that double the cell, at A, is 50 cm⁻¹, moving the atoms mostly perpendicular to c, with 69% of its kinetic energy on Lu (46% on Lu2 and 23% on Lu1), 18% on Ga and 13% on O.", "A separate calculation of its harmonic spectrum, by frozen waves, found no imaginary mode at its own wavevectors."]}, "run_times": {"this_property": ["Drawing of randomly displaced supercells: 2 s on 4 vCPUs (Intel Xeon).", "r²SCAN single point, 46 runs: from 13 s (120 atoms, 2 k-points) to 68 s (150 atoms, 6 k-points) on 16 vCPUs (AMD EPYC), summing to 22 min.", "r²SCAN single point, 6 runs: from 28 s to 46 s (both of those: 90 atoms, 2 k-points) on 4 vCPUs (AMD EPYC), summing to 4.0 min.", "r²SCAN DFPT permittivity and Born charges with their ground state (30 atoms, 32 k-points, further k-points of its own for the field's response): 39 s on 16 vCPUs (AMD EPYC).", "phono3py and FourPhonon, phonon Boltzmann transport with three-phonon scattering and randomly sampled four-phonon processes, after a fit of force constants to given forces (30 atoms, 147 three-phonon q-points): 6.3 min on 16 vCPUs (AMD EPYC).", "Together these used 7.9 vCPU-hours."]}}